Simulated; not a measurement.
{"formula": "Sr8CuAg2", "space_group": "Cm", "property": "plasma frequency and Fermi velocity", "method": {"name": "r²SCAN", "program": "The DFT code and BoltzTraP2 26.3.1", "known_error": "In our tests on 28 metals, its plasma frequencies missed the measured ones by 13% in the median and were mostly too high, most of all in the magnets Fe and FeSn, at 1.7 and 2.6 times the measured."}, "notes": ["BoltzTraP2 interpolated the bands from 979 irreducible k-points. The sums over the Fermi surface are at 300 K, without spin–orbit coupling. The plasma frequency is Drude's, unscreened. All electrons are taken to have one mean free path λ, which isn't calculated. Correlations that make electrons heavier are left out.", "These are the figures of the magnetic order that is given, and can change much with that order.", "The remaining notes are on the crystal's structure and ground state.", "r²SCAN can give a metal moments that are too large, or that the real one lacks, and can choose the wrong order."], "caution": "The crystal's structure or ground state is in some doubt; see the notes after the results.", "structure": {"cell": {"a": 9.689, "b": 14.136, "c": 7.154, "beta": 108.74}, "sites": [["Sr", "2a", 0, 0, 0], ["Sr", "2a", 0.2801, 0, 0.616], ["Sr", "4b", 0.1363, 0.3015, 0.792], ["Sr", "4b", 0.3482, 0.3693, 0.4003], ["Sr", "4b", 0.43, 0.1336, 0.1812], ["Cu", "2a", 0.6475, 0, 0.0345], ["Ag", "4b", 0.1472, 0.1849, 0.3201]], "relaxed_in": "r²SCAN", "starting_structure": "a calculated one from the Alexandria database"}, "values": {"plasma_frequency_eV": 1.91, "rms_fermi_velocity_1e5_m_per_s": 2.85, "resistivity_times_mean_free_path_1e-16_ohm_m2": 43.0, "lowest_plasma_frequency_eV": 1.59, "highest_plasma_frequency_eV": 2.13, "resistivity_times_mean_free_path_along_best_axis_1e-16_ohm_m2": 36.0, "resistivity_times_mean_free_path_along_worst_axis_1e-16_ohm_m2": 56.9, "spin_polarisation_of_current_percent": 6}, "ground_state": {"method": "r²SCAN", "program": "dft", "energy_above_hull_meV_per_atom": 95, "magnetic_order": "ferromagnetic", "kind_of_order_is_decided_in_this_method": false}, "notes_on_the_results": {"notes": ["The plasma frequency is 2.13 eV along b, 1.96 at 4° from a and 1.59 at 4° from the normal to the ab plane, with a root mean square of 1.91.", "The resistivity times λ is 36.0 × 10⁻¹⁶ Ω m² along b, 41.0 at 7° from a and 56.9 at 7° from the normal to the ab plane, with a harmonic mean of 43.0.", "The mean plasma frequency is 1.39 eV for the majority spin and 1.31 eV for the minority spin, which add in squares. In these sums the two spins have 0.43 and 0.29 states per eV and atom, with root-mean-square velocities of 2.68 and 3.09 × 10⁵ m/s. With one relaxation time, the current's spin polarisation is 6%, in favour of the majority spin.", "The remaining notes are on the crystal's structure and ground state.", "The magnetic order is undecided, since no order with opposed spins was tried."]}, "run_times": {"this_property": ["r²SCAN single point with band energies, 8 runs (11 atoms, 200 k-points, spin-polarised): from 2.0 min (bands at 320 k-points) to 5.4 min (bands at 489 k-points) on 16 vCPUs, summing to 24 min.", "BoltzTraP2, band interpolation and Boltzmann transport, 4 runs (11 atoms): from 3 s (13 bands, 53 irreducible k-points) to 9 s (14 bands, 979 irreducible k-points) on 4 vCPUs (Intel Xeon), summing to 19 s.", "Together these used 6.5 vCPU-hours."]}}